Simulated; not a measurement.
{"series": "on α-cristobalite SiO₂(101) with 4.9 single silanols per nm²: first a precursor of Mo binds at O–H and loses Cl as HCl; and in this step H₂O replaces the grafted group's Cl with OH, releasing HCl", "what_changes": "the rest of the precursor", "about": "These values are gathered from the members' own records, and the series may have further members that aren't given here. A pair of members is compared in the methods that have both. The methods disagree on it if two put it in opposite orders, each by more than any stated margin, and it's otherwise too close to tell if one is within that margin. Signs are counted likewise. A percentage is null where the mean size is within the margin. Agreement between methods doesn't show that they're right.", "quantities": [{"quantity": "the barrier from the lowest earlier minimum on the surface to the saddle, in eV", "methods_and_checks": ["Plane-wave PAW DFT on slabs in the DFT code, with no zero-point terms. A learned potential proposed the structures, r²SCAN+rVV10 converged them, and any other method is a single point on those. This sort of step missed our check against measurements. Against 4 measured apparent activation energies, of silanes with silica's OH and of water with Al–CH₃, with zero-point terms added, r²SCAN+rVV10 was off by 0.27 eV on average (31% of their mean size), and too low in 2. On the same structures the error was 0.26 eV (30%) in HSE06-D3(BJ), 0.28 eV (33%) in rev-vdW-DF2, 0.48 eV (56%) in RPBE. Of 5 differences over 0.3 eV between those cases, r²SCAN+rVV10 had the right sign in 3, and was off by 0.45 eV (55%) on average. One reference was measured in supercritical CO₂, and one is our slope through two measured rates. No barrier of a metal precursor, or on a nitride, was checked. As a rough test of energies, one molecule's ligand exchanges in r²SCAN+rVV10 released this share of a whole cycle's measured heat, which includes the film's condensation: 72% for Al₂O₃. RPBE has no dispersion term, so can put a state that dispersion binds, as it does a large adsorbed molecule, far too high. The methods' agreement is therefore also counted without it. A value “on a cluster” is a hybrid's on the slab, corrected to the named method on a cluster that is cut from it, and so isn't independent of that hybrid's."], "members": [{"member": "MoCl₅", "note": "Its own record lists a doubt.", "r²SCAN+rVV10": 1.02, "CCSD(T) on a cluster": 1.12, "HSE06-D3(BJ)": 1.01, "rev-vdW-DF2": 0.93, "RPBE": 0.86, "ωB97M-V on a cluster": 1.07}, {"member": "MoOCl₄", "r²SCAN+rVV10": 0.64, "CCSD(T) on a cluster": 0.87, "HSE06-D3(BJ)": 0.68, "rev-vdW-DF2": 0.54, "RPBE": 0.63, "ωB97M-V": 0.81}], "agreement": {"margin": 0.03, "all methods but CCSD(T) on a cluster and RPBE and ωB97M-V on a cluster": {"on_each_member's_sign": {"agree": 2, "disagree": 0}, "on_each_pair's_order": {"agree": 1, "disagree": 0}}, "all methods": {"on_each_member's_sign": {"agree": 2, "disagree": 0}, "on_each_pair's_order": {"agree": 1, "disagree": 0}}, "HSE06-D3(BJ) against r²SCAN+rVV10": {"on_each_member's_sign": {"agree": 2, "disagree": 0}, "on_each_pair's_order": {"agree": 1, "disagree": 0}, "mean_difference": 0.015, "mean_absolute_difference_as_percent_of_the_mean_size": 3.0, "mean_absolute_difference_in_changes_between_members_as_percent_of_their_mean_size": 13.2}, "rev-vdW-DF2 against r²SCAN+rVV10": {"on_each_member's_sign": {"agree": 2, "disagree": 0}, "on_each_pair's_order": {"agree": 1, "disagree": 0}, "mean_difference": -0.095, "mean_absolute_difference_as_percent_of_the_mean_size": 11.4, "mean_absolute_difference_in_changes_between_members_as_percent_of_their_mean_size": 2.6}, "CCSD(T) on a cluster against r²SCAN+rVV10": {"on_each_member's_sign": {"agree": 2, "disagree": 0}, "on_each_pair's_order": {"agree": 1, "disagree": 0}, "mean_difference": 0.165, "mean_absolute_difference_as_percent_of_the_mean_size": 19.9, "mean_absolute_difference_in_changes_between_members_as_percent_of_their_mean_size": 34.2}, "RPBE against r²SCAN+rVV10": {"on_each_member's_sign": {"agree": 2, "disagree": 0}, "on_each_pair's_order": {"agree": 1, "disagree": 0}, "mean_difference": -0.085, "mean_absolute_difference_as_percent_of_the_mean_size": 10.2, "mean_absolute_difference_in_changes_between_members_as_percent_of_their_mean_size": 39.5}}}, {"quantity": "the largest rise on the whole way from the reactants to the products, any desorption included, in eV", "methods_and_checks": ["Plane-wave PAW DFT on slabs in the DFT code, with no zero-point terms. A learned potential proposed the structures, r²SCAN+rVV10 converged them, and any other method is a single point on those. This sort of step missed our check against measurements. Against 4 measured apparent activation energies, of silanes with silica's OH and of water with Al–CH₃, with zero-point terms added, r²SCAN+rVV10 was off by 0.27 eV on average (31% of their mean size), and too low in 2. On the same structures the error was 0.26 eV (30%) in HSE06-D3(BJ), 0.28 eV (33%) in rev-vdW-DF2, 0.48 eV (56%) in RPBE. Of 5 differences over 0.3 eV between those cases, r²SCAN+rVV10 had the right sign in 3, and was off by 0.45 eV (55%) on average. One reference was measured in supercritical CO₂, and one is our slope through two measured rates. No barrier of a metal precursor, or on a nitride, was checked. As a rough test of energies, one molecule's ligand exchanges in r²SCAN+rVV10 released this share of a whole cycle's measured heat, which includes the film's condensation: 72% for Al₂O₃. RPBE has no dispersion term, so can put a state that dispersion binds, as it does a large adsorbed molecule, far too high. The methods' agreement is therefore also counted without it. A value “on a cluster” is a hybrid's on the slab, corrected to the named method on a cluster that is cut from it, and so isn't independent of that hybrid's."], "members": [{"member": "MoCl₅", "note": "Its own record lists a doubt.", "r²SCAN+rVV10": 1.3, "CCSD(T) on a cluster": 1.16, "HSE06-D3(BJ)": 1.19, "rev-vdW-DF2": 1.18, "RPBE": 0.86, "ωB97M-V on a cluster": 1.14}, {"member": "MoOCl₄", "r²SCAN+rVV10": 1.22, "CCSD(T) on a cluster": 1.22, "HSE06-D3(BJ)": 1.16, "rev-vdW-DF2": 1.03, "RPBE": 0.63, "ωB97M-V": 1.17}], "agreement": {"margin": 0.03, "all methods but CCSD(T) on a cluster and RPBE and ωB97M-V on a cluster": {"on_each_member's_sign": {"agree": 2, "disagree": 0}, "on_each_pair's_order": {"agree": 0, "disagree": 0, "too_close_to_tell": 1}}, "all methods": {"on_each_member's_sign": {"agree": 2, "disagree": 0}, "on_each_pair's_order": {"agree": 0, "disagree": 1}}, "HSE06-D3(BJ) against r²SCAN+rVV10": {"on_each_member's_sign": {"agree": 2, "disagree": 0}, "on_each_pair's_order": {"agree": 0, "disagree": 0, "too_close_to_tell": 1}, "mean_difference": -0.085, "mean_absolute_difference_as_percent_of_the_mean_size": 6.7, "mean_absolute_difference_in_changes_between_members_as_percent_of_their_mean_size": 62.5}, "rev-vdW-DF2 against r²SCAN+rVV10": {"on_each_member's_sign": {"agree": 2, "disagree": 0}, "on_each_pair's_order": {"agree": 1, "disagree": 0}, "mean_difference": -0.155, "mean_absolute_difference_as_percent_of_the_mean_size": 12.3, "mean_absolute_difference_in_changes_between_members_as_percent_of_their_mean_size": 87.5}, "CCSD(T) on a cluster against r²SCAN+rVV10": {"on_each_member's_sign": {"agree": 2, "disagree": 0}, "on_each_pair's_order": {"agree": 0, "disagree": 1}, "mean_difference": -0.07, "mean_absolute_difference_as_percent_of_the_mean_size": 5.6, "mean_absolute_difference_in_changes_between_members_as_percent_of_their_mean_size": 175.0}, "RPBE against r²SCAN+rVV10": {"on_each_member's_sign": {"agree": 2, "disagree": 0}, "on_each_pair's_order": {"agree": 1, "disagree": 0}, "mean_difference": -0.515, "mean_absolute_difference_as_percent_of_the_mean_size": 40.9, "mean_absolute_difference_in_changes_between_members_as_percent_of_their_mean_size": 187.5}}}, {"quantity": "the saddle's energy from the gas, in eV", "methods_and_checks": ["Plane-wave PAW DFT on slabs in the DFT code, with no zero-point terms. A learned potential proposed the structures, r²SCAN+rVV10 converged them, and any other method is a single point on those. This sort of step missed our check against measurements. Against 4 measured apparent activation energies, of silanes with silica's OH and of water with Al–CH₃, with zero-point terms added, r²SCAN+rVV10 was off by 0.27 eV on average (31% of their mean size), and too low in 2. On the same structures the error was 0.26 eV (30%) in HSE06-D3(BJ), 0.28 eV (33%) in rev-vdW-DF2, 0.48 eV (56%) in RPBE. Of 5 differences over 0.3 eV between those cases, r²SCAN+rVV10 had the right sign in 3, and was off by 0.45 eV (55%) on average. One reference was measured in supercritical CO₂, and one is our slope through two measured rates. No barrier of a metal precursor, or on a nitride, was checked. As a rough test of energies, one molecule's ligand exchanges in r²SCAN+rVV10 released this share of a whole cycle's measured heat, which includes the film's condensation: 72% for Al₂O₃. RPBE has no dispersion term, so can put a state that dispersion binds, as it does a large adsorbed molecule, far too high. The methods' agreement is therefore also counted without it. A value “on a cluster” is a hybrid's on the slab, corrected to the named method on a cluster that is cut from it, and so isn't independent of that hybrid's."], "members": [{"member": "MoCl₅", "note": "Its own record lists a doubt.", "r²SCAN+rVV10": -0.12, "CCSD(T) on a cluster": 0.1, "HSE06-D3(BJ)": 0.04, "rev-vdW-DF2": -0.05, "RPBE": 0.48, "ωB97M-V on a cluster": 0.07}, {"member": "MoOCl₄", "r²SCAN+rVV10": -0.32, "CCSD(T) on a cluster": -0.03, "HSE06-D3(BJ)": -0.18, "rev-vdW-DF2": -0.3, "RPBE": 0.14, "ωB97M-V": -0.08}], "agreement": {"margin": 0.03, "all methods but CCSD(T) on a cluster and RPBE and ωB97M-V on a cluster": {"on_each_member's_sign": {"agree": 1, "disagree": 1}, "on_each_pair's_order": {"agree": 1, "disagree": 0}}, "all methods": {"on_each_member's_sign": {"agree": 0, "disagree": 2}, "on_each_pair's_order": {"agree": 1, "disagree": 0}}, "HSE06-D3(BJ) against r²SCAN+rVV10": {"on_each_member's_sign": {"agree": 1, "disagree": 1}, "on_each_pair's_order": {"agree": 1, "disagree": 0}, "mean_difference": 0.15, "mean_absolute_difference_as_percent_of_the_mean_size": 68.2, "mean_absolute_difference_in_changes_between_members_as_percent_of_their_mean_size": 10.0}, "rev-vdW-DF2 against r²SCAN+rVV10": {"on_each_member's_sign": {"agree": 2, "disagree": 0}, "on_each_pair's_order": {"agree": 1, "disagree": 0}, "mean_difference": 0.045, "mean_absolute_difference_as_percent_of_the_mean_size": 20.5, "mean_absolute_difference_in_changes_between_members_as_percent_of_their_mean_size": 25.0}, "CCSD(T) on a cluster against r²SCAN+rVV10": {"on_each_member's_sign": {"agree": 0, "disagree": 1, "too_close_to_tell": 1}, "on_each_pair's_order": {"agree": 1, "disagree": 0}, "mean_difference": 0.255, "mean_absolute_difference_as_percent_of_the_mean_size": 115.9, "mean_absolute_difference_in_changes_between_members_as_percent_of_their_mean_size": 35.0}, "RPBE against r²SCAN+rVV10": {"on_each_member's_sign": {"agree": 0, "disagree": 2}, "on_each_pair's_order": {"agree": 1, "disagree": 0}, "mean_difference": 0.53, "mean_absolute_difference_as_percent_of_the_mean_size": 240.9, "mean_absolute_difference_in_changes_between_members_as_percent_of_their_mean_size": 70.0}}}, {"quantity": "the adsorption energy, in eV", "methods_and_checks": ["Plane-wave PAW DFT on slabs in the DFT code, with no zero-point terms. A learned potential proposed the structures, r²SCAN+rVV10 converged them, and any other method is a single point on those. This sort of step missed our check against measurements. Against 4 measured apparent activation energies, of silanes with silica's OH and of water with Al–CH₃, with zero-point terms added, r²SCAN+rVV10 was off by 0.27 eV on average (31% of their mean size), and too low in 2. On the same structures the error was 0.26 eV (30%) in HSE06-D3(BJ), 0.28 eV (33%) in rev-vdW-DF2, 0.48 eV (56%) in RPBE. Of 5 differences over 0.3 eV between those cases, r²SCAN+rVV10 had the right sign in 3, and was off by 0.45 eV (55%) on average. One reference was measured in supercritical CO₂, and one is our slope through two measured rates. No barrier of a metal precursor, or on a nitride, was checked. As a rough test of energies, one molecule's ligand exchanges in r²SCAN+rVV10 released this share of a whole cycle's measured heat, which includes the film's condensation: 72% for Al₂O₃. RPBE has no dispersion term, so can put a state that dispersion binds, as it does a large adsorbed molecule, far too high. The methods' agreement is therefore also counted without it. A value “on a cluster” is a hybrid's on the slab, corrected to the named method on a cluster that is cut from it, and so isn't independent of that hybrid's."], "members": [{"member": "MoCl₅", "note": "Its own record lists a doubt.", "r²SCAN+rVV10": -1.14, "CCSD(T) on a cluster": -1.02, "HSE06-D3(BJ)": -0.98, "rev-vdW-DF2": -0.98, "RPBE": -0.38, "ωB97M-V on a cluster": -1.01}, {"member": "MoOCl₄", "r²SCAN+rVV10": -0.96, "CCSD(T) on a cluster": -0.9, "HSE06-D3(BJ)": -0.85, "rev-vdW-DF2": -0.84, "RPBE": -0.49, "ωB97M-V": -0.89}], "agreement": {"margin": 0.03, "all methods but CCSD(T) on a cluster and RPBE and ωB97M-V on a cluster": {"on_each_member's_sign": {"agree": 2, "disagree": 0}, "on_each_pair's_order": {"agree": 1, "disagree": 0}}, "all methods": {"on_each_member's_sign": {"agree": 2, "disagree": 0}, "on_each_pair's_order": {"agree": 0, "disagree": 1}}, "HSE06-D3(BJ) against r²SCAN+rVV10": {"on_each_member's_sign": {"agree": 2, "disagree": 0}, "on_each_pair's_order": {"agree": 1, "disagree": 0}, "mean_difference": 0.135, "mean_absolute_difference_as_percent_of_the_mean_size": 12.9, "mean_absolute_difference_in_changes_between_members_as_percent_of_their_mean_size": 27.8}, "rev-vdW-DF2 against r²SCAN+rVV10": {"on_each_member's_sign": {"agree": 2, "disagree": 0}, "on_each_pair's_order": {"agree": 1, "disagree": 0}, "mean_difference": 0.14, "mean_absolute_difference_as_percent_of_the_mean_size": 13.3, "mean_absolute_difference_in_changes_between_members_as_percent_of_their_mean_size": 22.2}, "CCSD(T) on a cluster against r²SCAN+rVV10": {"on_each_member's_sign": {"agree": 2, "disagree": 0}, "on_each_pair's_order": {"agree": 1, "disagree": 0}, "mean_difference": 0.09, "mean_absolute_difference_as_percent_of_the_mean_size": 8.6, "mean_absolute_difference_in_changes_between_members_as_percent_of_their_mean_size": 33.3}, "RPBE against r²SCAN+rVV10": {"on_each_member's_sign": {"agree": 2, "disagree": 0}, "on_each_pair's_order": {"agree": 0, "disagree": 1}, "mean_difference": 0.615, "mean_absolute_difference_as_percent_of_the_mean_size": 58.6, "mean_absolute_difference_in_changes_between_members_as_percent_of_their_mean_size": 161.1}}}, {"quantity": "the reaction energy, in eV", "methods_and_checks": ["Plane-wave PAW DFT on slabs in the DFT code, with no zero-point terms. A learned potential proposed the structures, r²SCAN+rVV10 converged them, and any other method is a single point on those. This sort of step missed our check against measurements. Against 4 measured apparent activation energies, of silanes with silica's OH and of water with Al–CH₃, with zero-point terms added, r²SCAN+rVV10 was off by 0.27 eV on average (31% of their mean size), and too low in 2. On the same structures the error was 0.26 eV (30%) in HSE06-D3(BJ), 0.28 eV (33%) in rev-vdW-DF2, 0.48 eV (56%) in RPBE. Of 5 differences over 0.3 eV between those cases, r²SCAN+rVV10 had the right sign in 3, and was off by 0.45 eV (55%) on average. One reference was measured in supercritical CO₂, and one is our slope through two measured rates. No barrier of a metal precursor, or on a nitride, was checked. As a rough test of energies, one molecule's ligand exchanges in r²SCAN+rVV10 released this share of a whole cycle's measured heat, which includes the film's condensation: 72% for Al₂O₃. RPBE has no dispersion term, so can put a state that dispersion binds, as it does a large adsorbed molecule, far too high. The methods' agreement is therefore also counted without it. A value “on a cluster” is a hybrid's on the slab, corrected to the named method on a cluster that is cut from it, and so isn't independent of that hybrid's."], "members": [{"member": "MoCl₅", "note": "Its own record lists a doubt.", "r²SCAN+rVV10": -0.02, "HSE06-D3(BJ)": 0.06, "rev-vdW-DF2": 0.03, "RPBE": 0.14}, {"member": "MoOCl₄", "r²SCAN+rVV10": -0.12, "HSE06-D3(BJ)": -0.04, "rev-vdW-DF2": -0.11, "RPBE": -0.01, "ωB97M-V": -0.15}], "agreement": {"margin": 0.03, "all methods but RPBE": {"on_each_member's_sign": {"agree": 1, "disagree": 0, "too_close_to_tell": 1}, "on_each_pair's_order": {"agree": 1, "disagree": 0}}, "all methods": {"on_each_member's_sign": {"agree": 0, "disagree": 0, "too_close_to_tell": 2}, "on_each_pair's_order": {"agree": 1, "disagree": 0}}, "HSE06-D3(BJ) against r²SCAN+rVV10": {"on_each_member's_sign": {"agree": 1, "disagree": 0, "too_close_to_tell": 1}, "on_each_pair's_order": {"agree": 1, "disagree": 0}, "mean_difference": 0.08, "mean_absolute_difference_as_percent_of_the_mean_size": 114.3, "mean_absolute_difference_in_changes_between_members_as_percent_of_their_mean_size": 0.0}, "rev-vdW-DF2 against r²SCAN+rVV10": {"on_each_member's_sign": {"agree": 1, "disagree": 0, "too_close_to_tell": 1}, "on_each_pair's_order": {"agree": 1, "disagree": 0}, "mean_difference": 0.03, "mean_absolute_difference_as_percent_of_the_mean_size": 42.9, "mean_absolute_difference_in_changes_between_members_as_percent_of_their_mean_size": 40.0}, "RPBE against r²SCAN+rVV10": {"on_each_member's_sign": {"agree": 0, "disagree": 0, "too_close_to_tell": 2}, "on_each_pair's_order": {"agree": 1, "disagree": 0}, "mean_difference": 0.135, "mean_absolute_difference_as_percent_of_the_mean_size": 192.9, "mean_absolute_difference_in_changes_between_members_as_percent_of_their_mean_size": 50.0}}}]}